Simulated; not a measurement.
{"formula": "NaEuFeH6", "space_group": "F-43m", "property": "magnetic ground state among collinear orders", "method": {"name": "r²SCAN", "program": "dft", "known_error": "On insulators without a U in our tests, it told rightly whether a magnet has a net moment or is an antiferromagnet in 124 of 135, missed measured ordered moments by 0.4 μB on average, and gave an order to 9 of 22 that really have none. Its competing phases and elements may have used any of our builds. Put on one zero, their energies agreed within 0.13 meV per atom in nine of ten, but about one magnetic run in fifty ended in another state."}, "notes": ["The moments are spins alone, and a site's is that within a sphere whose radius is about 0.4 of its atom's shortest bond.", "r²SCAN can make the volume of a compound of divalent Eu 5% too small.", "r²SCAN puts europium's filled 4f states too high, so the real gap may be much wider than r²SCAN's.", "r²SCAN puts the magnetic metals Cr, Fe and Co too low in energy beside many of their compounds, so this crystal's energy above the hull may be too high."], "caution": "Some of these results are doubtful; see the notes after them.", "structure": {"cell": {"a": 7.096}, "sites": [["Na", "4a", 0, 0, 0], ["Eu", "4b", 0.5, 0.5, 0.5], ["Fe", "4c", 0.25, 0.25, 0.25], ["H", "24g", 0.0264, 0.25, 0.25]], "relaxed_in": "r²SCAN", "starting_structure": "a calculated one, made by putting other elements into a structure from the Materials Project or the Crystallography Open Database and relaxing it with the learned potential PET-OMat"}, "values": {"magnetic_order": "antiferromagnetic", "kind_of_order_is_decided_in_this_method": true, "net_moment_μB_per_formula_unit": 0.0, "site_moments_μB": {"Eu": [6.52, -6.52], "Fe": [0.61, -0.61]}, "list_of_orders": [{"order": "the ground state's order (spins opposed in half of the Fe–Fe pairs at 4.99 Å, half of the Eu–Eu pairs at 4.99 Å and 3/4 of the Eu–Fe pairs at 3.06 Å)", "energy_meV_per_magnetic_atom": -120}, {"order": "spins opposed in 2/3 of the Fe–Fe pairs at 4.99 Å, 2/3 of the Eu–Eu pairs at 4.99 Å and half of the Eu–Fe pairs at 3.06 Å", "energy_meV_per_magnetic_atom": -106}, {"order": "spins opposed in none of the Fe–Fe pairs at 4.99 Å, 2/3 of the Eu–Eu pairs at 4.99 Å and half of the Eu–Fe pairs at 3.06 Å", "energy_meV_per_magnetic_atom": -105}, {"order": "Eu opposed to Fe (spins opposed in none of the Fe–Fe pairs at 4.99 Å, none of the Eu–Eu pairs at 4.99 Å and all of the Eu–Fe pairs at 3.06 Å)", "energy_meV_per_magnetic_atom": -84}, {"order": "parallel spins (0.4 μB on Fe)", "energy_meV_per_magnetic_atom": 0}]}, "ground_state": {"method": "r²SCAN", "program": "dft", "energy_above_hull_meV_per_atom": 3}, "notes_on_the_results": {"notes": ["By their coarse meshes of k-points, the list's energies can be several meV off.", "Fe spins are opposed in half of the Fe–Fe pairs at 5.02 Å and in all at 7.10 Å. Eu spins are opposed in half of the Eu–Eu pairs at 5.02 Å and in all at 7.10 Å. The spins form (111) layers 1.0 to 3.1 Å apart, two up and two down.", "This is the lowest state found from 12 collinear starts. The list's distances and energies, per Eu or Fe atom, are from rougher runs with fewer k-points, on the structure relaxed from parallel spins. With the two compared states relaxed and with the full k-points, this state lies 127 meV per Eu or Fe atom below parallel spins. The list leaves out further states, from −35 up.", "In its magnetic order, a distortion strains the crystal by up to 0.2% and shifts atoms by up to 0.04 Å, which is averaged out in the structure that is given. Before that averaging, Eu has 12 H (3 at 2.50, 6 at 2.51 and 3 at 2.53 Å)."]}}